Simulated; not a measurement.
{"formula": "RhPTe", "space_group": "P2_1/c", "property": "spin–orbit splittings at the band edges", "method": {"name": "r²SCAN with spin–orbit coupling", "program": "dft", "known_error": "In our tests on 11 semiconductors with no atom heavier than tellurium, r²SCAN's split-off energies were typically 5% under the measured ones (in Carrier and Wei, arXiv:cond-mat/0403409), while its gaps are usually too narrow, and its spin splittings have had only one test against measurement (Sakano et al., arXiv:1205.3005)."}, "notes": ["The bands, and so the gap, were made self-consistent with spin–orbit coupling, with no atom moved.", "The crystal has an inversion, which with time reversal keeps every level twofold, so no band's spins are split.", "Coordinates of k are in the reciprocal axes of the conventional cell."], "caution": "The crystal's structure or ground state is in some doubt; see the notes after the results.", "values": {"r²SCAN_gap_without_the_coupling_eV": 0.16, "r²SCAN_gap_with_the_coupling_eV": 0.14, "valence_top_at": "near k = (0.39, 0, −0.39)", "conduction_bottom_at": "near k = (0.54, 0.44, −0.46)", "valence_spin_splitting_meV": 0, "valence_spin_splitting_coefficient_α_eV_Å": 0, "conduction_spin_splitting_meV": 0, "conduction_spin_splitting_coefficient_α_eV_Å": 0}, "structure": {"cell": {"a": 6.308, "b": 6.069, "c": 6.237, "beta": 104.4}, "sites": [["Rh", "4e", 0.2228, 0.0226, 0.2405], ["P", "4e", 0.131, 0.1261, 0.8627], ["Te", "4e", 0.3418, 0.6222, 0.1581]], "relaxed_in": "r²SCAN", "starting_structure": "a calculated one from the Alexandria database"}, "ground_state": {"method": "r²SCAN", "program": "dft", "energy_above_hull_meV_per_atom": 16, "magnetic_order": "none"}, "notes_on_the_results": {"notes": ["Without the coupling, neither edge is a threefold level that lies clear of the other bands, so no split-off energy is given.", "The remaining notes are on the crystal's structure and ground state.", "The crystal lies 16 meV per atom above another structure of this formula, one from Alexandria in space group Pbca.", "In r²SCAN, a gap as narrow as this crystal's is often half the real one, or less."]}, "run_times": {"this_property": ["r²SCAN+SOC single point with band energies (12 atoms, 72 k-points, with a search for the band edges over many further k-points): 33 s on 16 vCPUs (Intel Xeon)."]}}